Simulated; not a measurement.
{"formula": "NiCl2", "space_group": "R-3m", "property": "a calculation that gave no result", "of": {"calculation": "a search for hops corrected by DFT", "settings": {"ion": "Ni", "by": "interstitial", "directions": 3}}, "method": {"name": "a search for hops corrected by DFT, for the crystal as relaxed in r²SCAN+U+rVV10 (U = 2.4 eV on Ni)", "program": "UPET 0.3.1, and the DFT code"}, "notes": ["The remaining notes are on the crystal's structure and ground state.", "In our tests on five chlorides and bromides, the gap in r²SCAN with a U was up to 1.5 eV too narrow.", "r²SCAN+U+rVV10 can choose the wrong magnetic order, or give one to a crystal that really has none."], "structure": {"cell": {"a": 3.467, "c": 17.229}, "sites": [["Ni", "3a", 0, 0, 0], ["Cl", "6c", 0, 0, 0.2562]], "relaxed_in": "r²SCAN+U+rVV10 (U = 2.4 eV on Ni)", "starting_structure": "a measured one from the Crystallography Open Database"}, "ground_state": {"method": "r²SCAN+U+rVV10", "program": "dft", "energy_above_hull_meV_per_atom": 0, "magnetic_order": "antiferromagnetic"}, "notes_on_the_results": {"notes": ["No barrier is given for interstitial Ni in all three directions, since DFT moves the atoms at the two ends of one hop by over a third of its length in all, so one end may have slid into the other. The search ran in the learned potential PET-OMat, in a supercell of 96 atoms that repeats every 13.9 Å, with the crystal's lattice held. The interstitial is made by adding Ni²⁺, against a uniform background charge. As the potential relaxes it in this supercell, without DFT, the interstitial can rest in several forms. Form A is at (0.33, 0.67, 0.17), with 6 Cl at 2.43 Å and 6 Ni at 3.53 Å. Form B, which is 0.21 eV higher, is at (0.00, 0.00, 0.13), with 4 Cl at 2.21 to 2.28 Å and 1 Ni at 2.53 Å. Form C, which is 0.43 eV higher, is a pair of Ni atoms 2.57 Å apart that share one Ni site. In r²SCAN+U+rVV10, form A is the lowest, and form B is 1.12 eV higher and form C is 1.19 eV higher. Energies are counted from the interstitial's lowest form, and the potential's values, in the same supercell, are in brackets. Those values, all of the potential's other figures below and the lengths of the hops come from structures that the potential relaxed and DFT didn't. The interstitial's hops calculated in r²SCAN+U+rVV10 are one from form A to form B, of 2.03 Å, with its saddle at 1.39 eV (0.52); one from form B to form C, in which 2 atoms move together, by 1.27 and 0.96 Å, at 1.62 eV (0.45). The potential's own energies, on structures that it relaxed and DFT didn't, give 0.52 eV in this supercell. Taken as they stand, DFT's give a path in all three directions at 1.62 eV. That figure fails a check, so it may be far off, and doesn't count as a value. For such a defect a potential can be much farther from DFT than for a simple ion in a salt. In the supercell the potential has 0.52 eV for the saddle that limits its own easiest path, and on the same structures, with no atom moved, a second potential, MACE-MPA-0, has 0.42 eV."]}, "run_times": {"this_calculation": ["The learned potential PET-OMat, relaxations and nudged elastic bands for an interstitial's hops, then single points of the smaller cell in MACE-MPA-0 (97 atoms, at least 3 paths, minima and saddles relaxed again with 289 atoms): 4.0 min on 16 vCPUs (AMD EPYC).", "The learned potential PET-OMat, finite-difference Hessian to precondition DFT's steps, 5 runs (97 atoms): 67 s to 2.8 min each on 4 vCPUs (AMD EPYC), summing to 7.7 min.", "r²SCAN+U+rVV10 single point, 33 runs (97 atoms, 1 k-point, spin-polarised, charged cell): 27 s to 3.9 min each on 16 vCPUs, summing to 38 min.", "Together these used 12 vCPU-hours."]}}